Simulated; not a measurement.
{"formula": "LaPtAl3", "space_group": "Pnma", "property": "electric field gradients and quadrupole couplings", "method": {"name": "r²SCAN", "program": "dft", "known_error": "These runs use's own PAW data, which differ from the ground state's."}, "notes": ["The gradients are for atoms at rest. Vzz is the tensor's principal value of largest size. A coupling is the size of eQVzz/h, for the isotope's tabulated quadrupole moment Q (Stone, IAEA, INDC(NDS)-0833, 2021). A site's number counts its element's sites in the structure's order.", "Spin–orbit coupling is left out, which can move the gradients at and beside Pt. In our tests it moved some heavy elements' by next to nothing, and Bi's in Bi₂Se₃ by over half.", "We haven't compared a gradient at Pt with measurement, so the known error doesn't cover it."], "caution": "Some of these results are doubtful; see the notes after them.", "structure": {"cell": {"a": 8.455, "b": 4.295, "c": 11.122}, "sites": [["La", "4c", 0.1846, 0.25, 0.0161], ["Pt", "4c", 0.097, 0.25, 0.3542], ["Al", "4c", 0.056, 0.25, 0.5835], ["Al", "4c", 0.3595, 0.25, 0.7234], ["Al", "4c", 0.3789, 0.25, 0.2895]], "relaxed_in": "r²SCAN", "starting_structure": "a calculated one from the Alexandria database"}, "values": {"sites": {"La": {"Vzz_1e21_V_per_m2": 9.21, "asymmetry": 0.76, "isotope": "139La", "quadrupole_coupling_size_MHz": 45.9, "highest_NQR_line_MHz": 9.23}, "Pt": {"Vzz_1e21_V_per_m2": -6.42, "asymmetry": 0.53, "Vzz_axis": "along b"}, "Al1": {"Vzz_1e21_V_per_m2": 1.96, "asymmetry": 0.46, "isotope": "27Al", "quadrupole_coupling_size_MHz": 6.95, "highest_NQR_line_MHz": 2.01}, "Al2": {"Vzz_1e21_V_per_m2": 2.63, "asymmetry": 0.32, "isotope": "27Al", "quadrupole_coupling_size_MHz": 9.33, "highest_NQR_line_MHz": 2.75}, "Al3": {"Vzz_1e21_V_per_m2": -4.51, "asymmetry": 0.73, "isotope": "27Al", "quadrupole_coupling_size_MHz": 16.0, "highest_NQR_line_MHz": 4.42}}}, "ground_state": {"method": "r²SCAN", "program": "dft", "energy_above_hull_meV_per_atom": 48, "magnetic_order": "none"}, "notes_on_the_results": {"notes": ["By Löwdin's projections in the DFT code, Pt's d orbitals hold 8.99 electrons, and dxy + dx²−y² − (dxz + dyz)/2 − dz² is +0.01, with z along the axis of Vzz. These counts move charge from anions to cations, so they compare only between sites with like neighbours, and to about 0.03 electron. A positive imbalance makes Vzz more positive, but uneven p orbitals, which aren't counted, often outweigh it.", "The gradient at Pt is what is left of large parts that cancel.", "At La, Al1, Al2 and Al3, a coarser mesh of k-points may change the gradient by up to a quarter, or by 0.04 × 10²¹ V/m² where it is small.", "The remaining notes are on the crystal's structure and ground state.", "The crystal lies 48 meV per atom above another structure of this formula, one from Alexandria in space group I4mm."]}, "run_times": {"this_property": ["r²SCAN single point with electric field gradients (20 atoms, 520 k-points): 3.0 min on 4 vCPUs (Intel Xeon).", "r²SCAN single point with electric field gradients on a coarser k-mesh as a check (20 atoms, 240 k-points): 51 s on 4 vCPUs (Intel Xeon).", "r²SCAN single point (20 atoms, 240 k-points): 28 s on 16 vCPUs (Intel Xeon).", "Together these used 23 vCPU-minutes."]}}